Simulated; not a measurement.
{"formula": "K2Mo2O5(SeO3)2", "space_group": "Pnma", "property": "relaxed structure and formation energy", "method": {"name": "r²SCAN", "program": "dft", "known_error": "On oxides and halides in our tests, it missed measured formation enthalpies by 0.07 eV per atom and volumes by 1% on average. Its competing phases and elements may have used any of our builds. Put on one zero, their energies agreed within 0.13 meV per atom in nine of ten, but about one magnetic run in fifty ended in another state."}, "notes": ["A learned potential took the relaxation's first steps, and DFT finished it. No distortion of lower symmetry was looked for, except any that an order of spins or orbitals brings, so the crystal may be unstable against one.", "The hull is built from a list of measured and predicted phases of these elements, in the same method. Most of those were relaxed by a learned potential and then loosely by DFT, which in a few left the potential's cell as it was.", "In our tests the cohesive energies of 22 transition metals missed by 0.4 eV per atom on average, and a compound carries its elements' errors in proportion.", "A label such as K1 counts that element's sites, in the structure's order.", "The formation energy is relative to bcc K, bcc Mo, trigonal Se and O₂ molecules.", "Our list of phases has no other structure of this formula, so none was compared.", "In a wide-gap oxide of Ti, V, Nb, Ta, Mo or W, the gap in r²SCAN is typically 0 to 15% below the measured edge of absorption, by our tests."], "structure": {"cell": {"a": 10.296, "b": 14.74, "c": 6.737}, "sites": [["K", "4a", 0, 0, 0], ["K", "4c", 0.028, 0.25, 0.0283], ["Mo", "8d", 0.1658, 0.1264, 0.4804], ["Se", "8d", 0.1607, 0.6145, 0.5094], ["O", "4c", 0.1228, 0.25, 0.4276], ["O", "8d", 0.0333, 0.6048, 0.6654], ["O", "8d", 0.0888, 0.1157, 0.7062], ["O", "8d", 0.1756, 0.6433, 0.0455], ["O", "8d", 0.1833, 0.5053, 0.4195], ["O", "8d", 0.2084, 0.127, 0.1595]], "relaxed_in": "r²SCAN", "before_relaxation": {"source": "a calculated one from the Materials Project", "space_group": "Pnma", "cell": {"a": 10.47, "b": 15.089, "c": 6.899}, "sites": [["K", "4a", 0, 0, 0], ["K", "4c", 0.0276, 0.25, 0.0297], ["Mo", "8d", 0.1638, 0.1269, 0.4788], ["Se", "8d", 0.162, 0.6121, 0.5107], ["O", "4c", 0.1199, 0.25, 0.4297], ["O", "8d", 0.0333, 0.6033, 0.6639], ["O", "8d", 0.0887, 0.1157, 0.7048], ["O", "8d", 0.1776, 0.6445, 0.0444], ["O", "8d", 0.1865, 0.504, 0.4211], ["O", "8d", 0.2078, 0.1273, 0.1605]]}}, "values": {"formation_energy_eV_per_atom": -1.741, "energy_above_hull_meV_per_atom": 0, "cohesive_energy_eV_per_atom": 4.64, "band_gap_eV": 3.07, "gap_is_direct": true, "least_direct_gap_eV": 3.07, "density_g_per_cm3": 3.92, "volume_Å3_per_atom": 15.04, "magnetic_order": "none", "dimensions_of_bonding": 3, "is_polar": false, "nearest_neighbours_Å": {"Se–O": 1.69, "Mo–O": 1.71, "K–O": 2.67}, "neighbours": {"K1": "12 O at 2.75 to 3.40 Å", "K2": "9 O at 2.67 to 3.04 Å", "Mo": "6 O at 1.71 to 2.30 Å [MoO₆ octahedron, uneven bonds, angles 76 to 103°]", "Se": "3 O (2 at 1.69 and 1 at 1.74 Å) [SeO₃ trigonal pyramid]", "O1": "2 Mo at 1.91 Å (145° apart) and 1 K at 2.86 Å", "O2 and O6": "1 Se at 1.69 Å, 1 Mo at 2.21 to 2.30 Å (Se–O–Mo 115 to 138°) and 2 K at 2.74 to 3.04 Å", "O3 and O4": "1 Mo at 1.71 to 1.72 Å and 2 K at 2.67 to 3.00 Å", "O5": "1 Se at 1.74 Å, 1 Mo at 1.99 Å (Se–O–Mo 145°) and 2 K at 3.31 and 3.40 Å"}, "shortest_distances_of_other_pairs_Å": {"Mo–Mo": 3.64, "K–K": 3.7, "K–Mo": 3.82}, "lowest_mixture_of_other_formulas": [{"formula": "K2Mo4O13", "space_group": "Pbca", "share_of_atoms": 0.559, "formation_energy_eV_per_atom": -2.191, "structure_is_from": "the Materials Project"}, {"formula": "K2Se2O5", "space_group": "Pbca", "share_of_atoms": 0.265, "formation_energy_eV_per_atom": -1.367, "structure_is_from": "the Materials Project"}, {"formula": "SeO2", "space_group": "P4_2/mbc", "share_of_atoms": 0.176, "formation_energy_eV_per_atom": -0.705, "structure_is_from": "the Materials Project"}], "energy_above_that_mixture_meV_per_atom": -30}, "notes_on_the_results": {"notes": ["Through its 6 O, Mo shares corners with 1 Mo (Mo–O–Mo 145°) and 3 Se. Through its 3 O, Se shares corners with 3 Mo. That count leaves out K.", "The relaxed crystal is itself among the listed phases, one from the Materials Project, and the Materials Project or the COD lists a sample in its space group.", "No moments survive from a start with parallel spins.", "The band gap is direct, at Γ. The conduction bands are as low at a point near k = (0.05, 0.23, 0.06), to within 0.01 eV. Here k is in the reciprocal axes of the conventional cell."]}, "run_times": {"relaxation_and_ground_state": ["The learned potential PET-MAD, first guess at the structure, which DFT may not use (68 atoms): 21 s on 4 vCPUs (AMD EPYC).", "r²SCAN single point, 2 runs (68 atoms): 43 s (12 k-points, spin-polarised) and 86 s (54 k-points) on 16 vCPUs.", "r²SCAN relaxation (68 atoms, 12 k-points, 8 steps): 56 s on 16 vCPUs (Intel Xeon).", "r²SCAN single point with band energies, 3 runs (68 atoms, 12 k-points): from 14 s (bands at 11 k-points) to 35 s (bands at 28 k-points) on 16 vCPUs (AMD EPYC), summing to 72 s.", "Together these used 70 vCPU-minutes."]}}